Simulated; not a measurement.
{"series": "Guests making the same hops into vacancies of amorphous Ru₅₀Zr₅₀, in which only the guest changes", "guest": "La", "host": "amorphous Ru₅₀Zr₅₀", "what": "One La atom on a site of Ru or Zr, hopping into a vacancy of that site's element beside it. A real glass needn't diffuse by vacancies, which can close up, above all when it's warm.", "method": "Plane-wave PAW DFT in our DFT code, in neutral cells at the host's own lattice, with a Gaussian smearing of 0.1 eV and no vibrational terms. r²SCAN relaxed the atoms to about 0.025 eV/Å, and ran climbing-image elastic bands to 0.06, at the one k-point (¼, ¼, ¼) and without the program's default test that a top has only one unstable direction. Its energies are single points with a search for lower electronic states, on a shifted 2×2×2 mesh, with a smooth cutoff centred on 510 eV, and are extrapolated to no smearing. PBEsol and RPBE have the same structures, scaled to the host's volume in that functional, with no relaxation or search of their own, so a very low barrier can come out negative. They start from r²SCAN's state, or for a foreign guest from V to Ni afresh, with a moment on it.", "search": "The learned potential PET-MAD-S 1.6 tried 24 random vacancies, each with up to three of its nearest like atoms. 14 stayed open at both ends of a hop with a barrier, and each took its easiest such hop. r²SCAN ran 12 of them for the host's own atom, and these are among those that it confirmed. So they aren't a fair sample of all its sites, and probably favour that atom over a guest. A guest starts from that atom's band. The potential also relaxed three bowed paths for it, and r²SCAN ran the lowest that went another way, if that was about as low. Other neighbours' hops, and the vacancy's way back round the guest, weren't tried.", "definitions": "The substitution energy is that of exchanging a host atom for the guest, with both elements as reservoirs. It and the binding count from any lower state to which the host relaxed once its atom was put back (host_settled_by_eV). A vacancy's formation energy is against its own element too. The binding is positive where the guest makes the vacancy cheaper to form. The barrier is the path's top over its start. The activation over the host's own atom is the guest's barrier, less that atom's on the same hop and less the binding. An element's reference is its crystal, relaxed in each functional: double hexagonal close-packed La; hexagonal close-packed Ru; hexagonal close-packed Zr. A rate is (kT/h) exp(−barrier/kT), with that prefactor assumed, for a guest that is already at the start. It ignores the hop back, and so is no rate of diffusion. Neighbours lie within 0.45 Å of the sum of the two covalent radii. Charges and volumes are Bader's, and are null where the program warned of unstable basins at or beside the guest, and for Be, whose charges proved erratic. Moments are Hirshfeld's, and in a host that is otherwise no magnet a small one on the cell alone may be an artefact. atoms_near lists those within 3.6 Å of the guest, by their x, y and z from it in Å. band is at the one k-point, and gives each image's distance of the guest from its start in Å, and its energy in eV. Of the other bands, an unfinished one was usually stopped as too high, so its top is no saddle, and one to no well ends under 0.05 eV below its top. band's_warnings are the program's own codes. estimated_change_at_a_relaxed_volume_eV comes from the pressures and the bulk modulus, and isn't included in any value.", "lab_check": "This missed its check. In 14 cases in glasses of metals alone, changes between guests in the main method's mean activation over the host's own atom were set against those in measured activation energies of diffusion (Hahn et al., 1987; Dörner and Mehrer, 1991; Sharma et al., 1994; Faupel et al., 2003). They were off by a mean of 0.28 eV, or 99% of their measured size, and 3 of the 6 over 0.3 eV had the right sign. No barrier, binding, substitution energy or vacancy's energy was checked by itself.", "known_errors": "Sites differ, and one guest's barriers in one host scatter by a median 60% of their mean. A missed path leaves a barrier too high. Twice as many bowed paths from another seed moved 48 barriers by a mean of 0.000 eV (0.0% of their mean size). Going from the one k-point to the mesh moved 1309 barriers of voids and vacancies by a mean of 0.05 eV (5% of their mean size), and a 3×3×3 mesh then moved 16 voids' barriers by a mean of 0.02 eV (1% of their mean size). VASP's r²SCAN, on the same structures, differed from 23 barriers by a mean of 0.005 eV (0.5% of their mean size). The test of a top's order left 13 voids' barriers unchanged, 12 of them in metallic glasses. Three more, in trial cells of nitrides, gave no comparison, as the repeat found a lower start. No larger cell was tried.", "the_host": {"cells": "3 periodic cells with no surface, chosen from four or five for a low energy and no strong Bragg peak, though so small a cell can be partly ordered or demixed. Learned potentials quenched them from the melt (NEP89, under 1 GPa, at about 7 and 30 K/ps; PET-MAD-S 1.6 at about 50 K/ps). The learned PET-MAD-S 1.6 annealed each briefly and kept whichever of 570 or more local disturbances, swaps of unlike atoms among them, lowered it, and r²SCAN relaxed it to about zero stress. Such a glass can still settle further, and a deposited film can be more porous, less pure or crystalline.", "atoms_in_a_cell": {"Ru": 50, "Zr": 50}, "in_r²SCAN_without_spin": {"density_g_cm3": 8.82, "one_cell's_rough_bulk_modulus_GPa": 170, "states_at_the_Fermi_level_per_eV_and_atom": 0.71}}, "over_the_hops": {"on_Ru_sites": {"substitution_energy_eV": {"count": 3, "mean": {"r²SCAN": 1.89, "PBEsol": 1.66, "RPBE": 1.85}, "r²SCAN's_range": [0.72, 2.98], "r²SCAN's_standard_error": 0.65, "methods'_agreement_beyond_0.05_eV": {"on_each_member's_sign": {"agree": 3, "disagree": 0}, "on_each_pair's_order": {"agree": 3, "disagree": 0}}}, "binding_to_the_vacancy_eV": {"count": 2, "mean": {"r²SCAN": 0.52, "PBEsol": 0.48, "RPBE": 0.53}, "r²SCAN's_range": [0.51, 0.52], "r²SCAN's_standard_error": 0.01, "methods'_agreement_beyond_0.05_eV": {"on_each_member's_sign": {"agree": 2, "disagree": 0}, "on_each_pair's_order": {"agree": 0, "disagree": 0, "too_close_to_tell": 1}}}, "barrier_eV": {"count": 1, "mean": {"r²SCAN": 0.28, "PBEsol": 0.34, "RPBE": 0.39}, "methods'_agreement_beyond_0.05_eV": {"on_each_member's_sign": {"agree": 1, "disagree": 0}}}, "activation_over_the_host's_own_atom_eV": null}, "on_Zr_sites": {"substitution_energy_eV": {"count": 1, "mean": {"r²SCAN": 1.18, "PBEsol": 1.08, "RPBE": 1.09}, "methods'_agreement_beyond_0.05_eV": {"on_each_member's_sign": {"agree": 1, "disagree": 0}}}, "binding_to_the_vacancy_eV": null, "barrier_eV": null, "activation_over_the_host's_own_atom_eV": null}}, "hops": [{"hop": 1, "cell": 1, "between_sites_of": "Ru", "no_barrier": "From both sites the guest relaxed to within 1 Å of one place, so it makes no hop between them.", "doubts": ["Some of these results are doubtful; see the notes after them."], "substitution_energy_eV": {"r²SCAN": 0.72, "PBEsol": 0.51, "RPBE": 0.72}, "binding_to_the_vacancy_eV": {"r²SCAN": 0.51, "PBEsol": 0.54, "RPBE": 0.57}, "barrier_of_the_host's_own_atom_eV": {"r²SCAN": 0.53, "PBEsol": 0.56, "RPBE": 0.5}, "vacancy's_formation_energy_with_no_guest_eV": {"r²SCAN": 1.42, "PBEsol": 1.46, "RPBE": 1.37}, "in_r²SCAN": {"with_no_vacancy": {"distance_from_the_site_Å": 0.8, "neighbours": {"Ru": {"count": 6, "shortest_Å": 2.59, "mean_Å": 3.06}, "Zr": {"count": 9, "shortest_Å": 3.1, "mean_Å": 3.47}}, "charge_e": 0.85, "volume_Å³": 21.0, "moment_μB": 0.0}, "at_the_start": {"neighbours": {"Ru": {"count": 4, "shortest_Å": 2.65, "mean_Å": 3.06}, "Zr": {"count": 10, "shortest_Å": 2.99, "mean_Å": 3.57}}, "charge_e": 0.98, "volume_Å³": 23.4, "moment_μB": 0.0, "atoms_near": "Ru 1.44 -1.76 1.36; Zr 0.16 2.87 -0.83; Ru -2.62 1.31 -0.82; Ru -2.96 -1.16 -0.22; Zr 1.37 1.42 2.52; Zr -1.51 -2.52 1.59; Ru -0.55 -0.68 3.26; Zr 2.14 -2.42 -1.27; Zr -1.89 -0.56 -2.94"}}, "notes_on_the_results": {"doubts": ["At the start, a host atom lies over 1 Å from its place in the hop of the host's own atom."]}}, {"hop": 2, "cell": 1, "between_sites_of": "Ru", "no_barrier": "From both sites the guest relaxed to within 1 Å of one place, so it makes no hop between them.", "substitution_energy_eV": {"r²SCAN": 1.96, "PBEsol": 1.78, "RPBE": 1.96}, "binding_to_the_vacancy_eV": {"r²SCAN": 0.52, "PBEsol": 0.41, "RPBE": 0.49}, "barrier_of_the_host's_own_atom_eV": {"r²SCAN": 1.02, "PBEsol": 1.01}, "vacancy's_formation_energy_with_no_guest_eV": {"r²SCAN": 0.53, "PBEsol": 0.53, "RPBE": 0.5}, "in_r²SCAN": {"with_no_vacancy": {"distance_from_the_site_Å": 0.7, "neighbours": {"Ru": {"count": 7, "shortest_Å": 2.44, "mean_Å": 3.41}, "Zr": {"count": 8, "shortest_Å": 2.9, "mean_Å": 3.21}}, "charge_e": 0.6, "volume_Å³": 21.5, "moment_μB": 0.0}, "at_the_start": {"neighbours": {"Ru": {"count": 7, "shortest_Å": 3.13, "mean_Å": 3.69}, "Zr": {"count": 9, "shortest_Å": 2.95, "mean_Å": 3.33}}, "charge_e": 0.74, "volume_Å³": 24.7, "moment_μB": 0.0, "atoms_near": "Zr 1.47 -1.49 -2.07; Zr -1.77 2.38 0.59; Zr 2.55 1.55 0.68; Zr -2.84 -0.99 -0.87; Ru 0.90 1.35 2.68; Zr -0.31 -3.11 1.21; Ru 2.33 -2.40 0.29; Zr -1.31 -0.29 3.15"}}}, {"hop": 3, "cell": 2, "between_sites_of": "Zr", "no_barrier": "From both sites the guest relaxed to within 1 Å of one place, so it makes no hop between them.", "no_binding": "The guest's places with and without the vacancy are 1.5 Å apart, so the difference between two sites might count as binding.", "substitution_energy_eV": {"r²SCAN": 1.18, "PBEsol": 1.08, "RPBE": 1.09}, "barrier_of_the_host's_own_atom_eV": {"r²SCAN": 0.35, "PBEsol": 0.32, "RPBE": 0.33}, "vacancy's_formation_energy_with_no_guest_eV": {"r²SCAN": 3.12, "PBEsol": 3.28, "RPBE": 2.94}, "in_r²SCAN": {"with_no_vacancy": {"distance_from_the_site_Å": 0.1, "neighbours": {"Ru": {"count": 8, "shortest_Å": 2.55, "mean_Å": 3.07}, "Zr": {"count": 8, "shortest_Å": 3.17, "mean_Å": 3.43}}, "charge_e": 1.04, "volume_Å³": 19.8, "moment_μB": 0.0}, "at_the_start": {"neighbours": {"Ru": {"count": 9, "shortest_Å": 2.69, "mean_Å": 3.25}, "Zr": {"count": 8, "shortest_Å": 3.27, "mean_Å": 3.7}}, "charge_e": 1.18, "volume_Å³": 21.2, "moment_μB": 0.0, "atoms_near": "Ru -2.43 -0.12 -1.15; Ru -0.91 2.60 -0.27; Ru 0.78 -2.04 1.78; Ru 2.55 0.20 1.62; Zr -0.92 -3.12 -0.31; Zr 1.35 2.73 1.21; Ru 1.38 -1.85 -2.40; Zr -1.26 1.36 -3.01; Ru 0.61 0.20 3.48; Zr 3.00 -1.90 0.05"}}}, {"hop": 4, "cell": 3, "between_sites_of": "Ru", "no_binding": "The guest's places with and without the vacancy are 2.0 Å apart, so the difference between two sites would count as binding.", "doubts": ["At the start, the guest lies over 1 Å from its place in the hop of the host's own atom.", "Some of these results are doubtful; see the notes after them."], "barrier_eV": {"r²SCAN": 0.28, "PBEsol": 0.34, "RPBE": 0.39}, "end_over_start_eV": {"r²SCAN": 0.27, "PBEsol": 0.35, "RPBE": 0.4}, "substitution_energy_eV": {"r²SCAN": 2.98, "PBEsol": 2.69, "RPBE": 2.86}, "barrier_of_the_host's_own_atom_eV": {"r²SCAN": 1.46, "PBEsol": 1.49, "RPBE": 1.38}, "vacancy's_formation_energy_with_no_guest_eV": {"PBEsol": 0.85, "RPBE": 0.92}, "log10_of_the_hop's_rate_per_s": {"100 °C": {"r²SCAN": 9.1, "PBEsol": 8.3, "RPBE": 7.6, "spread": 1.5}, "400 °C": {"r²SCAN": 11.1, "PBEsol": 10.6, "RPBE": 10.2, "spread": 0.9}}, "in_r²SCAN": {"with_no_vacancy": {"distance_from_the_site_Å": 0.5, "neighbours": {"Ru": {"count": 6, "shortest_Å": 2.48, "mean_Å": 3.31}, "Zr": {"count": 8, "shortest_Å": 2.89, "mean_Å": 3.12}}, "charge_e": 0.42, "volume_Å³": 21.9, "moment_μB": 0.0}, "at_the_start": {"neighbours": {"Ru": {"count": 6, "shortest_Å": 3.19, "mean_Å": 3.41}, "Zr": {"count": 9, "shortest_Å": 2.98, "mean_Å": 3.46}}, "charge_e": 0.93, "volume_Å³": 24.4, "moment_μB": 0.0, "atoms_near": "Zr 2.85 0.68 0.55; Zr -2.33 -2.05 0.37; Ru 0.00 0.78 -3.10; Ru 1.84 -1.47 2.20; Zr -1.04 3.13 -0.19; Zr 1.04 -1.78 -2.64; Zr 0.52 1.59 2.94; Ru 0.01 -3.44 -0.16; Ru 1.48 3.00 0.86; Zr -2.15 -0.78 -2.69; Ru 2.91 0.18 -1.99; Ru 2.58 -2.39 -0.71"}, "at_the_top": {"neighbours": {"Ru": {"count": 4, "shortest_Å": 2.53, "mean_Å": 3.44}, "Zr": {"count": 9, "shortest_Å": 2.89, "mean_Å": 3.38}}, "charge_e": 0.37, "volume_Å³": 26.2, "moment_μB": 0.0, "atoms_near": "Ru 0.61 0.52 -2.40; Zr 2.70 0.06 1.04; Zr -1.63 -2.24 1.03; Zr -0.43 2.98 0.54; Zr -3.15 0.81 0.35; Zr -1.72 -1.37 -2.48; Zr 1.65 -2.07 -2.04"}, "moving_most_across_the_top": "the guest", "at_the_end": {"neighbours": {"Ru": {"count": 4, "shortest_Å": 2.49, "mean_Å": 3.45}, "Zr": {"count": 9, "shortest_Å": 2.91, "mean_Å": 3.37}}, "charge_e": 0.35, "volume_Å³": 26.2, "moment_μB": 0.0}, "jump_Å": 1.0, "neighbours_left_behind": 3, "other_atoms_that_moved_over_1_Å": ["Zr 1.0"], "band": [[0.0, 0.0], [0.1, 0.02], [0.1, 0.05], [0.2, 0.11], [0.2, 0.15], [0.3, 0.18], [0.4, 0.2], [0.5, 0.23], [0.7, 0.25], [0.9, 0.26], [1.0, 0.26]], "band's_warnings": ["barrier_unreliable"], "other_bands'_tops_eV": ["0.26 (to no well)"], "moved_with_spin": false, "rise_in_the_cell's_pressure_from_start_to_top_GPa": 0.17, "estimated_change_at_a_relaxed_volume_eV": {"barrier": -0.01}}, "notes_on_the_results": {"doubts": ["The end lies under 0.05 eV below the top, on the band or in the single points, so the guest may fall straight back."]}}], "run_times": ["r²SCAN relaxations and elastic bands in our DFT code, for a hop into a vacancy, 5 runs (99 atoms): 18 to 150 s each on one H100.", "searches for lower electronic states, and single points in r²SCAN, PBEsol and RPBE, in our DFT code, 6 runs (99 to 100 atoms): 42 to 120 s each on one H200.", "a search for paths on the learned potential PET-MAD-S 1.6, 4 runs (99 atoms): 42 to 965 s each on 4 vCPUs (AMD EPYC, Intel Xeon).", "searches for lower electronic states, and single points in r²SCAN, PBEsol and RPBE, in our DFT code, 9 runs (99 to 100 atoms): 40 to 124 s each on one H100.", "r²SCAN relaxations in our DFT code, of a guest on the host's site, 4 runs (100 atoms): 269 to 380 s each on 8 vCPUs (AMD EPYC 9755).", "r²SCAN relaxations and elastic bands in our DFT code, for a hop into a vacancy, 3 runs (99 atoms): 30 to 33 s each on one H200.", "r²SCAN relaxation of an element's crystal in our DFT code, 3 runs (2 to 4 atoms): 12 to 338 s each on 8 vCPUs (AMD EPYC).", "PBEsol relaxation of an element's crystal in our DFT code, 3 runs (2 to 4 atoms): 8 to 19 s each on 8 vCPUs (AMD EPYC).", "RPBE relaxation of an element's crystal in our DFT code, 3 runs (2 to 4 atoms): 8 to 20 s each on 8 vCPUs (AMD EPYC)."]}